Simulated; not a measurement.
{"formula": "Ba3Cu2Sc2O5S2", "space_group": "I4/mmm", "property": "elastic stiffness", "method": {"name": "r²SCAN, from the stresses under strains of about 1% with the atoms relaxed, at 0 K", "program": "dft", "known_error": "In our tests of r²SCAN on semiconductors and insulators without moments, the bulk modulus was typically 6% from the measured one (167 crystals), and the shear modulus 4%, mostly too high (57)."}, "notes": ["The constants are the independent ones, in Voigt's notation, with x along a and y in the plane of a and b.", "The first three moduli are a polycrystal's, as Hill's means of Reuss's and Voigt's bounds, and they give the sound speeds and the Debye temperature. The hydrostatic bulk modulus is a single crystal's, in the limit of zero pressure. The minimum conductivity is Cahill's estimate of what vibrations alone would carry in the same solid fully disordered, at high temperature, and isn't the crystal's.", "An elastically stable crystal can still have unstable vibrations.", "The remaining notes are on the crystal's structure and ground state.", "r²SCAN puts Cu's and Ag's filled d levels too high, so such a compound's gap is typically 0.8 to 1.5 eV too narrow, and can close."], "values": {"bulk_modulus_GPa": 93.3, "shear_modulus_GPa": 49.8, "young_modulus_GPa": 127, "poisson_ratio": 0.27, "elastically_stable": true, "elastic_constants_GPa": {"C11": 172, "C12": 90.4, "C13": 62.3, "C33": 105, "C44": 55.2, "C66": 70.3}, "density_g_per_cm3": 5.51, "hydrostatic_bulk_modulus_GPa": 88.8, "bulk_modulus_bounds_GPa": [88.8, 97.7], "shear_modulus_bounds_GPa": [47.9, 51.8], "universal_anisotropy_index": 0.5, "bulk_over_shear_modulus": 1.87, "young_moduli_along_x_y_z_GPa": [114, 114, 75.8], "linear_compressibilities_along_x_y_z_per_TPa": [2.17, 2.17, 6.93], "longitudinal_sound_speed_km_per_s": 5.39, "transverse_sound_speed_km_per_s": 3.01, "mean_sound_speed_km_per_s": 3.35, "debye_temperature_K": 391, "minimum_lattice_thermal_conductivity_W_per_m_K": 0.97}, "structure": {"cell": {"a": 4.136, "c": 27.257}, "sites": [["Ba", "2a", 0, 0, 0], ["Ba", "4e", 0, 0, 0.1462], ["Cu", "4d", 0, 0.5, 0.25], ["Sc", "4e", 0, 0, 0.4272], ["O", "2b", 0, 0, 0.5], ["O", "8g", 0, 0.5, 0.0832], ["S", "4e", 0, 0, 0.2969]], "relaxed_in": "r²SCAN", "starting_structure": "a calculated one from the Open Quantum Materials Database"}, "ground_state": {"method": "r²SCAN", "program": "dft", "energy_above_hull_meV_per_atom": 27, "magnetic_order": "none"}, "run_times": {"this_property": ["r²SCAN relaxation in a fixed cell for the elastic constants, 4 runs (14 atoms, 100 k-points): from 14 s (4 steps) to 20 s (6 steps) on 16 vCPUs (AMD EPYC), summing to 68 s.", "r²SCAN relaxation in a fixed cell for the elastic constants (14 atoms, 100 k-points, 2 steps): 18 s on 4 vCPUs (AMD EPYC).", "Together these used 19 vCPU-minutes."]}}